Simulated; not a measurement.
{"formula": "MgSO4", "space_group": "Cmcm", "property": "point defect", "of": {"defect": "interstitial Li"}, "method": {"name": "HSE06 supercell at one k-point, with the atoms held where r²SCAN left them after a search in PBEsol, and corrected for its size", "program": "VASP 6.6.1, with our DFT code for the band gap and the permittivities, and pydefect 0.10.1 for the correction", "known_error": "This sort of defect wasn't checked systematically, but donors' levels deeper than 0.1 eV were 0.3 eV from measured ones on average, and anion vacancies' 0.5 eV."}, "notes": ["Charges from +1 to −1 were calculated, in a supercell of 96 atoms whose images lie 10.4 Å apart. There, at one mean-value k-point, away from Γ, VASP relaxed seven defect structures with PBEsol, and then, with r²SCAN, the best at each charge that the defect held. A relaxation stops, often at its first step in the second functional, once it is predicted to gain under 4 meV more in the first or 8 meV in the second, and that gain is counted. One that runs out of steps may have up to 50 meV left. The size correction (after Kumagai and Oba) uses a static permittivity of 5.0 to 8.6 by axis.", "Only its likeliest places were calculated, so a lower one may have been missed. Only the nearest neighbours are listed, so longer bonds may be left out.", "The remaining notes are on the crystal's structure and ground state.", "The gap in r²SCAN is typically 20 to 30% too narrow, by our tests."], "caution": "Some of these results are doubtful; see the notes after them.", "values": {"host_band_gap_eV": 7.79, "stable_charges": [1], "further_charges_may_be_stable": true, "transition_levels": []}, "structure": {"cell": {"a": 5.184, "b": 7.899, "c": 6.464}, "sites": [["Mg", "4a", 0, 0, 0], ["S", "4c", 0, 0.351, 0.25], ["O", "8f", 0, 0.2493, 0.0621], ["O", "8g", 0.2346, 0.4622, 0.25]], "relaxed_in": "r²SCAN", "starting_structure": "a measured one from the Crystallography Open Database"}, "ground_state": {"method": "r²SCAN", "program": "our DFT code", "energy_above_hull_meV_per_atom": 0, "magnetic_order": "none"}, "notes_on_the_results": {"notes": ["VASP then ran HSE06 on three of the defect's structures and on the perfect cell, with the atoms held. Those are the states that were stable in r²SCAN or might become so, and the hybrid hasn't tested any other charge. The valence-band top is the perfect cell's highest level, moved by r²SCAN's step from its k-point to the true top, and the gap of 7.8 eV is HSE06's by our DFT code.", "The study in r²SCAN has these doubts. A charge more negative than 0 would be unusual for this defect, and isn't counted. Whether a charge more negative than +1 is stable isn't known, since that turns on an energy that this method can't give. The hybrid ran only on its structures, so a level beside a charge of −1 isn't settled here either.", "As the Fermi level rises through the gap, the defect's charge seems to go from +1 to −1. (+1/−1) isn't settled, and came out 5.92 eV above the valence-band top and 1.87 eV below the conduction-band bottom. It takes more than one electron at once (negative U), and there the charge 0 lies 0.67 eV higher.", "Counting from the valence-band top, the study from r²SCAN's energies, in the same gap, has (+1/−1) at 5.80 eV. Not all of that study's levels are settled.", "At a charge of +1, it has 4 O at 2.00 to 2.11 Å. At a charge of −1, it has 3 O at 1.74 to 2.09 Å, and 2 O atoms have moved 0.7 to 0.8 Å off their sites.", "At a charge of −1, HSE06 leaves a force of 0.7 eV/Å, net of any in the perfect cell, on an atom, so that state might gain up to some tenths of an eV by relaxing.", "At a charge of −1 the defect has more electrons than its kind usually holds. The extra electrons may be trapped on the host's atoms beside it, and no run shows whether they would be lower if trapped far away.", "HSE06 often makes so wide a gap too narrow, by a few tenths of an eV or, in the widest, by over 2 eV, so levels may lie further from one edge or both than is given, and one just inside the true gap may be missed."]}, "run_times": {"this_property": ["Our DFT code, r²SCAN single point (12 atoms, 72 k-points): 6 s on 4 vCPUs (AMD EPYC).", "Our DFT code, HSE06 single point with band energies (12 atoms, 48 k-points, bands at 1 k-point): 16 s on 16 vCPUs (AMD EPYC).", "Our DFT code, r²SCAN single point with band energies (12 atoms, 180 k-points, bands at 4 k-points): 10 s on 4 vCPUs (AMD EPYC).", "Our DFT code, r²SCAN DFPT Γ-point phonons, permittivity and Born charges with their ground state (12 atoms, 72 k-points, further k-points of its own for the field's response): 17 s on 16 vCPUs (AMD EPYC).", "pydefect, finite-size charge corrections, 9 runs: 2 to 4 s each on 4 vCPUs, summing to 27 s.", "Its runs, timed or not, include those on the perfect crystal, and the semilocal search for the defect's structures."]}}